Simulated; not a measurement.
{"formula": "TlOsHCl6", "space_group": "Cm", "property": "electric field gradients and quadrupole couplings", "method": {"name": "r²SCAN+rVV10", "program": "dft", "known_error": "These runs use the DFT code's usual PAW data, as the ground state did."}, "notes": ["The gradients are for atoms at rest. Vzz is the tensor's principal value of largest size. A coupling is the size of eQVzz/h, for the isotope's tabulated quadrupole moment Q (Stone, IAEA, INDC(NDS)-0833, 2021). A site's number counts its element's sites in the structure's order.", "Spin–orbit coupling is left out, which can move the gradients at and beside Tl and Os. In our tests it moved some heavy elements' by next to nothing, and Bi's in Bi₂Se₃ by over half.", "We haven't compared a gradient at Tl and Os with measurement, so the known error doesn't cover it.", "The gradients are those of the magnetic state, whose order, uneven filling of the orbitals or slight distortion can give a site a gradient or an asymmetry that the structure's symmetry forbids. Where it makes a site's atoms differ, the largest is given. An NQR line leaves out the hyperfine field of that order, which would split it.", "Our tests had no ²H.", "The gradient at Os depends on how its open d shell is filled, which spin–orbit coupling, left out here, can change. In our tests on four salts of Fe with nearly degenerate d orbitals, the splittings were mostly 1.6 to 3 times too large.", "The remaining notes are on the crystal's structure and ground state.", "Without a U, the gap in r²SCAN+rVV10 of a compound with moments on an open d shell can be several times too narrow.", "The magnetic orders were compared without spin–orbit coupling, which is strong on Os, and can change which is lowest.", "r²SCAN+rVV10 can choose the wrong magnetic order, or give one to a crystal that really has none."], "structure": {"cell": {"a": 11.276, "b": 6.862, "c": 5.982, "beta": 98.6}, "sites": [["Tl", "2a", 0, 0, 0], ["Os", "2a", 0.3855, 0, 0.2731], ["H", "2a", 0.3751, 0, 0.7601], ["Cl", "2a", 0.2751, 0, 0.5789], ["Cl", "2a", 0.4948, 0, 0.9687], ["Cl", "4b", 0.0102, 0.2581, 0.4486], ["Cl", "4b", 0.2603, 0.2401, 0.0938]], "relaxed_in": "r²SCAN+rVV10", "starting_structure": "a calculated one from the Alexandria database"}, "values": {"sites": {"Tl": {"Vzz_1e21_V_per_m2": -0.67, "asymmetry": 0.4}, "Os": {"Vzz_1e21_V_per_m2": 29.0, "asymmetry": 0.75, "Vzz_axis": "along b", "isotope": "189Os", "quadrupole_coupling_size_MHz": 602, "highest_NQR_line_MHz": 328}, "H": {"Vzz_1e21_V_per_m2": 0.71, "asymmetry": 0.23, "isotope": "2H", "quadrupole_coupling_size_MHz": 0.049, "highest_NQR_line_MHz": 0.04}, "Cl1": {"Vzz_1e21_V_per_m2": -18.9, "asymmetry": 0.58, "isotope": "35Cl", "quadrupole_coupling_size_MHz": 37.3, "highest_NQR_line_MHz": 19.7}, "Cl2": {"Vzz_1e21_V_per_m2": 13.7, "asymmetry": 0.63, "isotope": "35Cl", "quadrupole_coupling_size_MHz": 27.1, "highest_NQR_line_MHz": 14.4}, "Cl3": {"Vzz_1e21_V_per_m2": 17.1, "asymmetry": 0.27, "isotope": "35Cl", "quadrupole_coupling_size_MHz": 33.7, "highest_NQR_line_MHz": 17.1}, "Cl4": {"Vzz_1e21_V_per_m2": 16.8, "asymmetry": 0.35, "isotope": "35Cl", "quadrupole_coupling_size_MHz": 33.1, "highest_NQR_line_MHz": 16.9}}}, "ground_state": {"method": "r²SCAN+rVV10", "program": "dft", "energy_above_hull_meV_per_atom": 55, "magnetic_order": "antiferromagnetic"}, "notes_on_the_results": {"notes": ["By Löwdin's projections in the DFT code, Os's d orbitals hold 6.39 electrons, and dxy + dx²−y² − (dxz + dyz)/2 − dz² is +0.57, with z along the axis of Vzz. These counts move charge from anions to cations, so they compare only between sites with like neighbours, and to about 0.03 electron. A positive imbalance makes Vzz more positive, but uneven p orbitals, which aren't counted, often outweigh it.", "The remaining notes are on the crystal's structure and ground state.", "The crystal's relaxation began in space group P1 with 9 atoms in the primitive cell, and ended within 0.03 Å of the higher symmetry of space group Cm."]}, "run_times": {"this_property": ["r²SCAN+rVV10 single point with electric field gradients (18 atoms, 90 k-points, spin-polarised): 3.9 min on 4 vCPUs (Intel Xeon).", "r²SCAN+rVV10 single point (18 atoms, 90 k-points, spin-polarised): 2.0 min on 16 vCPUs (Intel Xeon).", "Together these used 48 vCPU-minutes."]}}